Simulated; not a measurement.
{"formula": "Ag3Bi2SnSe6", "space_group": "C2/m", "property": "relaxed structure and formation energy", "method": {"name": "r²SCAN", "program": "dft", "known_error": "On compounds other than oxides and halides in our tests, it missed measured formation enthalpies by 0.06 eV per atom and volumes by 1.6% on average. Its competing phases and elements may have used any of our builds. Put on one zero, their energies agreed within 0.13 meV per atom in nine of ten, but about one magnetic run in fifty ended in another state."}, "notes": ["A learned potential took the relaxation's first steps, and DFT finished it. No distortion of lower symmetry was looked for, except any that an order of spins or orbitals brings, so the crystal may be unstable against one.", "The values with spin–orbit coupling rest on a further run, with no atom moved. All the others leave it out. In our tests on four compounds of Pb, formation energies lay 0.12 eV per atom below measured enthalpies on average without the coupling, and 0.03 below with it.", "The hull is built from a list of measured and predicted phases of these elements, in the same method. Most of those were relaxed by a learned potential and then loosely by DFT, which in a few left the potential's cell as it was.", "In our tests the cohesive energies of 22 transition metals missed by 0.4 eV per atom on average, and a compound carries its elements' errors in proportion.", "Without spin–orbit coupling, which lowers free atoms of Tl, Pb, Bi and Po, the cohesive energy is too high.", "The states at the Fermi level are averaged over about 0.1 eV.", "A label such as Ag1 counts that element's sites, in the structure's order.", "Our list of phases has no other structure of this formula, so none was compared."], "structure": {"cell": {"a": 17.752, "b": 4.119, "c": 8.135, "beta": 101.87}, "sites": [["Ag", "2a", 0, 0, 0], ["Ag", "4i", 0.3319, 0, 0.6644], ["Bi", "4i", 0.3349, 0, 0.1676], ["Sn", "2c", 0, 0, 0.5], ["Se", "4i", 0.1642, 0, 0.0919], ["Se", "4i", 0.1674, 0, 0.5757], ["Se", "4i", 0.4959, 0, 0.7523]], "relaxed_in": "r²SCAN", "before_relaxation": {"source": "a calculated one from the Alexandria database", "space_group": "C2/m", "cell": {"a": 17.825, "b": 4.161, "c": 8.164, "beta": 101.59}, "sites": [["Ag", "2a", 0, 0, 0], ["Ag", "4i", 0.3323, 0, 0.6645], ["Bi", "4i", 0.3347, 0, 0.1674], ["Sn", "2c", 0, 0, 0.5], ["Se", "4i", 0.1642, 0, 0.0921], ["Se", "4i", 0.1685, 0, 0.5761], ["Se", "4i", 0.4955, 0, 0.7543]]}}, "values": {"formation_energy_eV_per_atom": -0.317, "energy_above_hull_meV_per_atom": 14, "cohesive_energy_eV_per_atom": 2.95, "band_gap_eV": 0.0, "states_at_fermi_level_per_eV_per_atom": 0.19, "unenhanced_sommerfeld_coefficient_mJ_per_K2_per_mol_of_atoms": 0.46, "density_g_per_cm3": 7.61, "volume_Å3_per_atom": 24.26, "magnetic_order": "none", "formation_energy_with_spin_orbit_eV_per_atom": -0.273, "band_gap_with_spin_orbit_eV": 0.0, "states_at_fermi_level_with_spin_orbit_per_eV_per_atom": 0.2, "dimensions_of_bonding": 3, "is_polar": false, "nearest_neighbours_Å": {"Ag–Se": 2.84, "Sn–Se": 2.91, "Bi–Se": 2.94}, "neighbours": {"Ag1 and Ag2": "6 Se at 2.84 to 2.87 Å [AgSe₆ octahedron, angles 87 to 93°]", "Bi": "6 Se (3 at 2.94, 2 at 2.95 and 1 at 2.97 Å) [BiSe₆ octahedron]", "Sn": "6 Se (2 at 2.91 and 4 at 2.92 Å) [SnSe₆ octahedron]", "Se1": "3 Ag (2 at 2.85 and 1 at 2.86 Å) and 3 Bi (2 at 2.95 and 1 at 2.97 Å)", "Se2": "3 Ag (2 at 2.84 and 1 at 2.86 Å), 1 Sn at 2.91 Å and 2 Bi at 2.94 Å", "Se3": "3 Ag (1 at 2.85 and 2 at 2.87 Å), 2 Sn at 2.92 Å and 1 Bi at 2.94 Å"}, "lowest_mixture_of_other_formulas": [{"formula": "Bi2Se3", "space_group": "R-3m", "share_of_atoms": 0.417, "formation_energy_eV_per_atom": -0.431, "structure_is_from": "the Materials Project"}, {"formula": "Ag8SnSe6", "space_group": "Pmn2_1", "share_of_atoms": 0.417, "formation_energy_eV_per_atom": -0.212, "structure_is_from": "the Materials Project"}, {"formula": "AgSnSe2", "space_group": "R-3m", "share_of_atoms": 0.111, "formation_energy_eV_per_atom": -0.337, "structure_is_from": "the Materials Project"}, {"formula": "SnSe", "space_group": "Pnma", "share_of_atoms": 0.056, "formation_energy_eV_per_atom": -0.455, "structure_is_from": "the Materials Project"}], "energy_above_that_mixture_meV_per_atom": 14}, "notes_on_the_results": {"notes": ["Through its 6 Se, Ag1 shares edges with 6 Ag, 4 Bi and 2 Sn, and corners with 2 Bi and 4 Sn. Through its 6 Se, Ag2 shares edges with 6 Ag, 4 Bi and 2 Sn, and corners with 5 Bi and 1 Sn. Through its 6 Se, Bi shares edges with 6 Ag, 4 Bi and 2 Sn, and corners with 6 Ag. Through its 6 Se, Sn shares edges with 6 Ag, 4 Bi and 2 Sn, and corners with 6 Ag.", "The formation energy is relative to fcc Ag, rhombohedral Bi, grey Sn and trigonal Se.", "No lower state came from starting with parallel spins."]}, "run_times": {"relaxation_and_ground_state": ["The learned potential PET-MAD, first guess at the structure, which DFT may not use (12 atoms): 11 s on 4 vCPUs (AMD EPYC).", "r²SCAN single point, 2 runs (12 atoms): 17 s (36 k-points, spin-polarised) and 18 s (120 k-points, light settings) on 4 vCPUs (AMD EPYC).", "r²SCAN single point, 3 runs (12 atoms): from 12 s to 15 s (both of those: 120 k-points, spin-polarised, light settings) on 16 vCPUs (AMD EPYC), summing to 42 s.", "r²SCAN relaxation (12 atoms, 162 k-points, 6 steps): 21 s on 16 vCPUs (AMD EPYC).", "r²SCAN single point with band energies (12 atoms, 160 k-points, bands at 225 k-points): 23 s on 16 vCPUs (AMD EPYC).", "r²SCAN single point with density of states (12 atoms, 80 k-points, 640-point k-mesh for the density of states): 21 s on 16 vCPUs (AMD EPYC).", "r²SCAN+SOC single point with density of states (12 atoms, 80 k-points, 640-point k-mesh for the density of states): 53 s on 16 vCPUs (AMD EPYC).", "Together these used 46 vCPU-minutes."]}}